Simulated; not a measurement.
{"formula": "Rh3Zn2Sn", "space_group": "P-3m1", "property": "relaxed structure and formation energy", "method": {"name": "r²SCAN", "program": "dft", "known_error": "On alloys and other crystals with few anions or none in our tests, it missed measured formation enthalpies by 0.05 eV per atom and volumes by 1.5% on average. Its competing phases and elements may have used any of our builds. Put on one zero, their energies agreed within 0.13 meV per atom in nine of ten, but about one magnetic run in fifty ended in another state."}, "notes": ["A learned potential took the relaxation's first steps, and DFT finished it. No distortion of lower symmetry was looked for, except any that an order of spins or orbitals brings, so the crystal may be unstable against one.", "The values with spin–orbit coupling rest on a further run, with no atom moved. All the others leave it out.", "The hull is built from a list of measured and predicted phases of these elements, in the same method. Most of those were relaxed by a learned potential and then loosely by DFT, which in a few left the potential's cell as it was.", "In our tests the cohesive energies of 22 transition metals missed by 0.4 eV per atom on average, and a compound carries its elements' errors in proportion.", "The states at the Fermi level are averaged over about 0.1 eV.", "A label such as Rh1 counts that element's sites, in the structure's order.", "The formation energy is relative to fcc Rh, hcp Zn and grey Sn.", "Our list of phases has no other structure of this formula, so none was compared.", "r²SCAN puts grey tin, the reference for Sn, about 0.1 eV per atom too far below white tin, the metal (against the real difference in Mehl et al., arXiv:2010.07168). So a metal's formation energy can be about 0.1 eV too high for each Sn atom, as our fit to measured intermetallics also finds, with a wide scatter. That changes its energy above the hull only where elemental Sn is a competing phase."], "values": {"formation_energy_eV_per_atom": -0.543, "energy_above_hull_meV_per_atom": 0, "cohesive_energy_eV_per_atom": 4.3, "band_gap_eV": 0.0, "states_at_fermi_level_per_eV_per_atom": 0.23, "unenhanced_sommerfeld_coefficient_mJ_per_K2_per_mol_of_atoms": 0.54, "density_g_per_cm3": 10.73, "volume_Å3_per_atom": 14.39, "magnetic_order": "none", "formation_energy_with_spin_orbit_eV_per_atom": -0.54, "band_gap_with_spin_orbit_eV": 0.0, "states_at_fermi_level_with_spin_orbit_per_eV_per_atom": 0.23, "dimensions_of_bonding": 3, "is_polar": false, "nearest_neighbours_Å": {"Rh–Zn": 2.58, "Rh–Sn": 2.65}, "neighbours": {"Rh1": "6 Zn at 2.62 Å, 2 Sn at 2.66 Å and 6 Rh at 3.06 Å", "Rh2": "5 Zn (1 at 2.58, 3 at 2.68 and 1 at 2.75 Å), 3 Sn at 2.65 Å and 6 Rh (3 at 3.06 and 3 at 3.07 Å)", "Zn": "8 Rh at 2.58 to 2.75 Å, 3 Zn at 2.97 Å and 3 Sn at 3.11 Å", "Sn": "8 Rh (6 at 2.65 and 2 at 2.66 Å) and 6 Zn at 3.11 Å"}, "lowest_mixture_of_other_formulas": [{"formula": "Rh4Zn3Sn", "space_group": "P4/mmm", "share_of_atoms": 0.667, "formation_energy_eV_per_atom": -0.525, "structure_is_from": "OQMD"}, {"formula": "Rh2ZnSn", "space_group": "Fm-3m", "share_of_atoms": 0.333, "formation_energy_eV_per_atom": -0.52, "structure_is_from": "the Materials Project"}], "energy_above_that_mixture_meV_per_atom": -20}, "structure": {"cell": {"a": 4.328, "c": 5.324}, "sites": [["Rh", "1a", 0, 0, 0], ["Rh", "2d", "1/3", "2/3", 0.3332], ["Zn", "2d", "1/3", "2/3", 0.8494], ["Sn", "1b", 0, 0, 0.5]], "relaxed_in": "r²SCAN", "before_relaxation": {"source": "a guess, made by putting other elements into another crystal's structure, and relaxing or resizing it with learned potentials", "space_group": "P-3m1", "cell": {"a": 4.326, "c": 5.329}, "sites": [["Rh", "1a", 0, 0, 0], ["Rh", "2d", "1/3", "2/3", 0.3308], ["Zn", "2d", "1/3", "2/3", 0.8459], ["Sn", "1b", 0, 0, 0.5]]}}, "notes_on_the_results": {"notes": ["The relaxed crystal is itself among the listed phases, one built by analogy with a form of ScRh₃Zn₂.", "No lower state came from starting with parallel spins."]}, "run_times": {"relaxation_and_ground_state": ["The learned potential PET-MAD, first guess at the structure, which DFT may not use (6 atoms): 10 s on 4 vCPUs (AMD EPYC).", "r²SCAN single point, 5 runs (6 atoms): from 5 s (448 k-points, light settings) to 11 s (448 k-points, spin-polarised, light settings) on 4 vCPUs (AMD EPYC), summing to 41 s.", "r²SCAN relaxation (6 atoms, 525 k-points, 5 steps): 16 s on 4 vCPUs (AMD EPYC).", "r²SCAN relaxation (6 atoms, 1,152 k-points, 4 steps): 9 s on 16 vCPUs (AMD EPYC).", "r²SCAN single point with band energies (6 atoms, 486 k-points, bands at 250 k-points): 16 s on 4 vCPUs (AMD EPYC).", "r²SCAN single point with density of states (6 atoms, 288 k-points, 2,304-point k-mesh for the density of states): 12 s on 4 vCPUs (AMD EPYC).", "r²SCAN+SOC single point with density of states (6 atoms, 288 k-points, 2,304-point k-mesh for the density of states): 16 s on 16 vCPUs (AMD EPYC).", "Together these used 13 vCPU-minutes."]}}